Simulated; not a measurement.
{"step": "AlI3* → AlI2* + I*", "covered_by": "CH3CH(CH3)O*, 5 in the cell, or 3.7 a nm²", "face": "γ-TiAl(110)", "about": "Part of a network of reactions for the thermal atomic layer deposition of TiAl on itself. The slab was cut from the crystal at rev-vdW-DF2's lattice (a = 2.808, c = 4.064 Å), and is 8.4 Å thick, with its lowest 57% of atoms held and Al outermost. Its indices are those of the usual four-atom cell, whose a is √2 times that one. In rev-vdW-DF2 it had the lowest surface energy, by only 1 to 3%, of 8 endings of 5 low-index faces that aren't polar, each in its smallest cell, at chemical potentials midway between those of the film's equilibria with its two neighbouring solids. In rev-vdW-DF2's tests of this slab with Cl, CO and an adatom, a finer k-mesh than the energies' moved an energy of adsorption by up to 0.02 eV (1.3%), a wider cell (where the site was the same) by 0.02 eV (1.4%), and more held layers by 0.09 eV (6.0%), where the percentages are of those energies' mean size. The film is taken to be this form of the crystal, though it may grow in another, or be amorphous. The clean slab has no moment in rev-vdW-DF2, but r²SCAN+rVV10 has a magnetic state that is 5 meV an atom lower, which isn't used.", "method": "Plane-wave PAW DFT in our DFT code. rev-vdW-DF2 made the structures and vibrations, from starts that learned potentials proposed, and r²SCAN+rVV10, optB88-vdW and RPBE are single points on those structures. optB88-vdW is close kin to rev-vdW-DF2, so their agreement shows little. RPBE has no dispersion, so it binds large fragments too weakly, to the slab and to each other. A star marks what is adsorbed. Energies are electronic, with no zero-point energy unless they say so. PET-MAD ran with D3 dispersion. The slab is Al48Ti36, with its lowest 48 atoms held, in a cell of 1.37 nm² by 27.5 Å, with a dipole correction. Its k-mesh is 2×2 shifted for structures and 3×3 for energies, which are extrapolated from a Gaussian smearing of 0.2 eV. Each energy had a search for lower electronic states. rev-vdW-DF2's also tested for a magnet, and the other methods have spin only where it found one. In a bond or a structure the slab's atoms are marked (s) and the layer's (l), and z is from the slab's highest atom under the layer alone. Atoms count as bonded within 1.22 times the sum of their covalent radii plus 0.1 Å, and hollows of different stacking aren't told apart. Wavenumbers are with the slab held still, so by the reduced mass the stretch of a bond to one of its atoms is too low, by up to about half where that atom is much the lighter. The layer is held still too, so the stretch of a heavy atom's bond to one of its light atoms can be several times too low. The layer's copies are spectators, and whatever the equation names is added to them. Every structure has that same count, which stay whole on the slab but are arranged anew, and its energy is taken against the layer alone, as its own search arranged it, which needn't be the lowest way. What is added can squeeze the spectators into the rest of a small cell, which can cost more than on a wide face at this coverage. Only a metal atom that is added, bare or in a complex, may bond to spectators, and not if one of its ligands is their like. Any other bond to one counts as another species, and so as another step. Whether such a layer would form, or last at a process's temperature, isn't tested here. Each reactant and product is at its lowest found, in a cell of its own with the whole layer. But AlI3* was sought by landing the free molecule, so a lower form may lie behind a barrier. A path may pass through such a form, and the values still count from the given one.", "the_layer_alone_in_rev-vdW-DF2": {"copies_by_their_bonds": {"O to 2 Al": 5}}, "search": "The learned potential PET-MAD began 18 scans and 40 guesses with the bonds half made, tried tops in 80 further arrangements of the spectators, and refined the lowest. DFT tried 2 of its lowest paths, and a lower one may exist. Moves between sites, of the spectators too, are taken to be faster than the step.", "known_errors": ["Against 15 barriers of small molecules on Ru, Rh, Ir and NiAl, derived from measurements (three are those of functionals that match molecular beams, one of them RPBE), the mean absolute error was 0.41 eV (46% of the mean size) in rev-vdW-DF2, 0.50 (55%) in r²SCAN+rVV10, 0.35 (39%) in optB88-vdW and 0.16 (18%) in RPBE. On average rev-vdW-DF2 put the 7 from the gas 0.56 eV (77%) too low, the 5 splittings on the surface 0.29 eV (31%) too low and the 3 recombinations 0.28 eV (22%) too high. In rev-vdW-DF2, 29 differences between them of over 0.2 eV (0.87 on average) were 58% off, and 86% had the right sign. So rev-vdW-DF2 missed our pass mark (0.2 eV and 25%, with differences under 50% off and 85% right in sign). RPBE met it. Trends between faces are barely tested. No measured case had a halogen, a precursor or a large ligand, or was on Mo or a silicide.", "In all 26 whole reactions that were checked against tabulated enthalpies (of metal halides, carbonyls and RuO₄), all four methods put the way from the gaseous precursor to the film too far uphill, by a mean 1.6 to 1.9 eV a molecule (47% to 57% of the mean size). Their spread doesn't show this error, and how it's shared among the steps is unknown.", "That check is of clean faces. Among spectators only two values were checked, water's binding among O on Ru and CO's barrier to burning among O on Rh (with 0.44 of a layer, against the measured 0.5), and the mean absolute error was 0.18 eV (20% of the mean size) in rev-vdW-DF2, 0.33 (37%) in r²SCAN+rVV10, 0.18 (21%) in optB88-vdW and 0.27 (30%) in RPBE. These are too few for a pass.", "A lower arrangement may exist. A fragment that is no step's reactant has seldom had such a start.", "Of 161 random states and tops on covered faces, a search twice as long from another seed found one lower by over 0.1 eV for 29 (18%), by 1.12 eV at most, and only a higher one for 25. It found one for 1 of the 2 that had none.", "In 14 random cases with no spin in the narrower cells, VASP's r²SCAN+rVV10 gave the saddles' heights over their two ends within 0.008 eV of this program's on average (1.0% of their mean size), and 0.04 eV at worst."], "outcome": "The top is a saddle that was converged on DFT's forces, with a negative curvature along its mode. DFT relaxations from its two sides gave the structures before and after it. Those could stop at 0.05 eV/Å, so either may be a shelf and no true minimum. The Al–I distance is already 3.48 Å in the minimum before this saddle, which is past what counts as a bond. ", "top_above_the_reactants_eV": {"covered": {"r²SCAN+rVV10": 0.27, "optB88-vdW": 0.27, "RPBE": 0.14}}, "top_above_the_free_molecule_eV": {"covered": {"r²SCAN+rVV10": -0.72, "optB88-vdW": -0.63, "RPBE": 2.06, "signs": "differ, but only by RPBE's"}, "clean": {"rev-vdW-DF2": -2.3, "r²SCAN+rVV10": -2.41, "optB88-vdW": -2.27, "RPBE": -1.31}}, "rise_of_the_top_from_the_clean_face_eV": {"r²SCAN+rVV10": 1.68, "optB88-vdW": 1.64, "RPBE": 3.37, "signs": "agree"}, "rates": {"about": "By transition-state theory, at kT/h over the highest in free energy of the top and the two sides, with no tunnelling, diffusion or count of equivalent paths. Where two fragments meet, a constant is per site, and is to be multiplied by both coverages. The adsorbate's atoms vibrate harmonically on a rigid slab, with imaginary modes and those under 50 cm⁻¹ raised to that, which understates the entropy of what is loosely bound. They leave out the layer's own vibrations and the entropy of its arrangements. The products apart have no energy here, so no rise to them is counted.", "°C": [200, 300, 400], "forward": {"rev-vdW-DF2_zero_point_change_to_the_top_eV": -0.01, "rev-vdW-DF2_prefactor_over_the_top_at_300_°C_per_s": "2.2e+12", "log10_rate_constant_per_s": {"rev-vdW-DF2": [9.8, 10.2, 10.6], "r²SCAN+rVV10": [9.6, 10.1, 10.4], "optB88-vdW": [9.5, 10.0, 10.4], "RPBE": [10.9, 11.1, 11.3], "range": [1.4, 1.1, 0.9], "range_without_RPBE": [0.3, 0.2, 0.2]}}, "from_the_gas": {"about": "Of an ideal gas that is trapped at every collision, and then either leaves or takes this step, on 15 sites a nm². It assumes a free way to where the path begins, which may be a ready hole in the layer, so the real chance may be orders of magnitude lower.", "collisions_per_site_and_s_at_10_Pa": [4000.0, 3600.0, 3400.0], "log10_chance_per_collision_if_the_way_in_is_free": {"rev-vdW-DF2": [-0.5, -1.1, -1.6], "r²SCAN+rVV10": [0.0, -0.1, -0.5], "optB88-vdW": [-0.1, -0.5, -1.0], "RPBE": [-28.0, -24.0, -21.1], "range": [28.0, 23.9, 20.6], "range_without_RPBE": [0.5, 1.0, 1.1]}}}, "in_rev-vdW-DF2": {"apart": {"AlI3*": "Al to 4 Al and 1 Ti; I to 1 Al (×2)"}, "along_the_path": {"before": {"eV_against_the_top_on_the_structures_mesh": -0.38, "parting_Al1–I2_Å": 3.48, "bonded": "Al to 2 Al and 2 Ti; I to 2 Al and 2 Ti; I to 1 Al"}, "top": {"eV_against_the_top_on_the_structures_mesh": 0.0, "parting_Al1–I2_Å": 4.23, "bonded": "Al to 2 Al and 2 Ti; I to 2 Al; I to 1 Al"}, "after": {"eV_against_the_top_on_the_structures_mesh": -0.31, "parting_Al1–I2_Å": 4.14, "bonded": "Al to 3 Al and 2 Ti; I to 2 Al; I to 1 Al"}}, "at_the_top": {"bonds_to_the_slab_Å": {"Al1–Ti(s)": [2.6, 3.13], "Al1–Al(s)": [2.69, 2.69], "I2–Al(s)": [2.61, 3.14], "I4–Al(s)": [2.75]}, "own_bonds_Å": {"Al1–I3": 2.62, "Al1–I4": 3.16}, "bader_charge_e": -1.68, "bader_charges_e": {"Al1": 0.31, "I2": -0.65, "I3": -0.68, "I4": -0.66}, "work_function_eV": {"the_layer_alone": 2.9, "with_it": 3.64}, "wavenumbers_cm-1": "37 42 47 66 78 86 88 95 118 129 216 338", "to_the_nearest_spectators_Å": ["Al1–H(l) 2.62", "I2–H(l) 2.64", "I4–H(l) 2.70"], "structure_Å": "Al1 0.00 0.00 1.21; I2 -1.04 -4.02 2.04; I3 -1.17 -0.53 3.49; I4 2.66 -0.45 2.85; Ti(s) 0.06 -1.89 -1.29; Ti(s) 0.12 0.82 -1.25; Al(s) 2.38 -0.61 0.11; Al(s) -2.26 -0.53 -0.15; Al(s) -2.11 -6.15 0.01; Al(s) -2.30 -3.26 -0.11; H(l) 0.31 2.07 2.79; H(l) -1.47 -6.11 3.60; H(l) 1.88 -3.02 2.58"}}, "notes": ["The clean face's top is no saddle.", "In RPBE the reactant lies above the free molecule at this structure, so barriers and rates from that state mean little there."], "doubts": ["The barrier to getting through the layer from the gas has no estimate here, and may be what limits this step.", "Some of these results are doubtful; see the notes after them."], "notes_on_the_results": {"doubts": ["AlI3*, with the layer, moves an atom of the slab by about 1.07 Å, so it doesn't simply lie on the face as that was cut.", "On PET-MAD 9 of 56 starts of AlI3* broke up, so it may split where it reaches the slab, as most of those starts put it in a ready hole in the layer. Its state is only the lowest that stayed whole.", "On a rigid slab the saddle has no imaginary mode, so its lowest one is left out of the rates."]}, "run_times": ["a search for a fragment's layers with the learned potential PET-MAD (216 atoms): 9,014 s on 16 vCPUs (AMD EPYC).", "anneals by molecular dynamics, and relaxations with a learned potential, and not DFT (139 atoms): 135 s on one shared H100.", "relaxations with a learned potential, and not DFT (139 atoms): 2 s on one shared H100.", "rev-vdW-DF2 relaxation of a slab in our DFT code, 5 runs (139 atoms): 194 to 385 s each on 16 vCPUs (AMD EPYC, Intel Xeon).", "rev-vdW-DF2 single point on a slab in our DFT code, with a search for lower electronic states, 3 runs (139 to 143 atoms): 36 to 886 s each on 16 vCPUs (AMD EPYC, Intel Xeon).", "a search for a fragment's poses with the learned potential PET-MAD (88 atoms): 600 s on 16 vCPUs (AMD EPYC).", "a search for a step's saddles with the learned potential PET-MAD, 2 runs (88 to 143 atoms): 906 to 2,135 s each on 16 vCPUs (AMD EPYC, Intel Xeon).", "a search for a fragment's poses among spectators with the learned potential PET-MAD (143 atoms): 1,329 s on 16 vCPUs (AMD EPYC).", "rev-vdW-DF2 search for a saddle and its ends in our DFT code, with the learned potential PET-MAD choosing the steps, 3 runs (143 atoms): 955 to 2,116 s each on 16 vCPUs (AMD EPYC, Intel Xeon).", "r²SCAN+rVV10 single point on a slab in our DFT code, with a search for lower electronic states, 2 runs (139 to 143 atoms): 290 to 436 s each on 16 vCPUs (AMD EPYC, Intel Xeon).", "optB88-vdW single point on a slab in our DFT code, with a search for lower electronic states, 2 runs (139 to 143 atoms): 89 to 206 s each on 16 vCPUs (AMD EPYC, Intel Xeon).", "RPBE single point on a slab in our DFT code, with a search for lower electronic states, 2 runs (139 to 143 atoms): 61 to 66 s each on 16 vCPUs (AMD EPYC).", "rev-vdW-DF2 force constants of an adsorbate by finite differences in our DFT code (143 atoms): 352 s on 16 vCPUs (AMD EPYC)."]}